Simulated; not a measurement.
{"formula": "Ga3Al2P3S3", "space_group": "Pmm2", "property": "point defect", "of": {"defect": "Mg on Al's site"}, "method": {"name": "DD-RSH-CAM supercell at one k-point, with the atoms held where r²SCAN left them after a search in PBEsol, and corrected for its size", "program": "VASP 6.6.1, with our DFT code for the band gap and the permittivities, and pydefect 0.10.1 for the correction", "known_error": "Four deep acceptors' levels were 0.4 to 1.2 eV deeper than measured."}, "notes": ["Charges from +1 to −1 were calculated, in a supercell of 66 atoms whose images lie 10.8 Å apart. There, at one mean-value k-point, away from Γ, VASP relaxed ten defect structures with PBEsol, and then, with r²SCAN, the best at each charge that the defect held. A relaxation stops, often at its first step in the second functional, once it is predicted to gain under 4 meV more in the first or 8 meV in the second, and that gain is counted. One that runs out of steps may have up to 50 meV left. The size correction (after Kumagai and Oba) uses a static permittivity of 8.6 to 10.1 by axis.", "Only the nearest neighbours are listed, so longer bonds may be left out.", "The remaining notes are on the crystal's structure and ground state.", "The gap in r²SCAN is typically 20 to 30% too narrow, by our tests."], "structure": {"cell": {"a": 3.784, "b": 11.364, "c": 5.423}, "sites": [["Ga", "1a", 0, 0, 0], ["Ga", "2h", 0.5, 0.1678, 0.492], ["Al", "2g", 0, 0.344, 0.9824], ["P", "1c", 0.5, 0, 0.7445], ["P", "2g", 0, 0.1737, 0.2393], ["S", "1b", 0, 0.5, 0.2175], ["S", "2h", 0.5, 0.3362, 0.7348]], "relaxed_in": "r²SCAN", "starting_structure": "a calculated one, made by putting other elements into a structure from the Materials Project or the Crystallography Open Database and relaxing it with the learned potential PET-OMat"}, "values": {"host_band_gap_eV": 2.96, "stable_charges": [0, -1], "further_charges_may_be_stable": true, "transition_levels": [{"charges": "0/-1", "above_valence_band_eV": 0.87, "below_conduction_band_eV": 2.09}]}, "ground_state": {"method": "r²SCAN", "program": "our DFT code", "energy_above_hull_meV_per_atom": 37, "magnetic_order": "none"}, "notes_on_the_results": {"notes": ["VASP then ran DD-RSH-CAM on three of the defect's structures and on the perfect cell, with the atoms held. Those are the states that were stable in r²SCAN or might become so, and the hybrid hasn't tested any other charge. The valence-band top is the perfect cell's highest level, moved by r²SCAN's step from its k-point to the true top, and the gap of 3.0 eV is DD-RSH-CAM's by our DFT code. DD-RSH-CAM's share of exact exchange falls from 100% at short range to 15% at long range, which is the inverse of the crystal's electronic permittivity, and is half way between at 0.4 Å.", "As the Fermi level rises through the gap, the defect's charge goes from 0 to −1. (0/−1) lies 0.87 eV above the valence-band top and 2.09 eV below the conduction-band bottom. No positive state was found to be stable in the gap (but no starting structure put a second hole into the first one's distortion).", "Counting from the valence-band top, the study from r²SCAN's energies, in HSE06's gap of 2.7 eV, has (0/−1) at 0.89 eV. That puts (0/−1) 1.78 eV below HSE06's conduction-band bottom. That study's energy at a charge of 0 isn't plain r²SCAN's, whose self-interaction tends to spread a carrier. The trapped hole's energy is taken from its orbital, as calculated in the same structure without that carrier.", "At a charge of −1, it has 3 S at 2.33 to 2.47 Å and 1 P at 2.53 Å, where Al had 3 S at 2.18 to 2.32 Å and 1 P at 2.39 Å. At a charge of 0, with one unpaired electron and 91% of the atoms' spin on two S, it has 3 S at 2.40 to 2.45 Å and 1 P at 2.52 Å, where Al had 3 S at 2.18 to 2.32 Å and 1 P at 2.39 Å.", "With self-interaction taken out, the study in r²SCAN traps a hole 0.89 eV from the valence-band top, at a charge of 0. Methods can differ by half an eV or more on such a carrier, even on one structure."]}, "run_times": {"this_property": ["Our DFT code, r²SCAN DFPT permittivity and Born charges with their ground state (11 atoms, 64 k-points, further k-points of its own for the field's response): 27 s on 16 vCPUs (Intel Xeon).", "Our DFT code, RPA@r²SCAN dielectric matrix at one q-point with its ground state (11 atoms, 4 k-points, 973 empty bands, 150 eV screening cutoff): 53 s on 16 vCPUs (Intel Xeon).", "Our DFT code, DD-RSH-CAM single point (11 atoms, 36 k-points): 55 s on 16 vCPUs (Intel Xeon).", "Our DFT code, DD-RSH-CAM's screened stand-in single point with band energies (11 atoms, 36 k-points, bands at 4 k-points): 79 s on 16 vCPUs (Intel Xeon).", "Our DFT code, r²SCAN single point (11 atoms, 40 k-points): 10 s on 4 vCPUs (Intel Xeon).", "Our DFT code, HSE06 single point with band energies (11 atoms, 36 k-points, bands at 4 k-points): 73 s on 16 vCPUs (Intel Xeon).", "Our DFT code, r²SCAN single point with band energies (11 atoms, 96 k-points, bands at 4 k-points): 18 s on 4 vCPUs (Intel Xeon).", "Our DFT code, r²SCAN DFPT Γ-point phonons, permittivity and Born charges with their ground state (11 atoms, 64 k-points, further k-points of its own for the field's response): 59 s on 16 vCPUs (Intel Xeon).", "pydefect, finite-size charge corrections, 19 runs: 2 to 5 s each on 4 vCPUs (AMD EPYC), summing to 59 s.", "Its runs, timed or not, include those on the perfect crystal, and the semilocal search for the defect's structures."]}}